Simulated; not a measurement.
{"series": "Capture at the (+3/+2) level of Ga_i in wurtzite GaN, alone and with a neighbouring defect", "what_changes": "the neighbour", "about": "These values are gathered from the members' own records, and the series may have further members that aren't given here. A pair of members is compared in the methods that have both. The methods disagree on it if two put it in opposite orders, each by more than any stated margin, and it's otherwise too close to tell if one is within that margin. Signs are counted likewise. A percentage is null where the mean size is within the margin. Agreement between methods doesn't show that they're right.", "quantities": [{"quantity": "the level above the valence band, in eV", "methods_and_checks": ["DFT, in supercells of 120 to 224 sites, with the screened hybrid HSE06, r²SCAN with 1/ε∞ of exact exchange (DD-r²SCAN), the middle-range hybrid HISS and plain r²SCAN. Each has its own band edges and its own curves, along the line between the two charges' minima. A small v is a vacancy. HSE06's levels passed their lab check, missing 55 measured ones, mostly in Si, Ge and GaN, by 0.13 eV on average (10% of the gap), while HISS's and r²SCAN's failed it. HSE06's differences within a host missed by 0.14 eV, nearly their own mean size, its only three in oxides were about 0.4 eV too shallow, and no gate oxide or silicon nitride was checked."], "members": [{"member": "Ga_i", "HSE06": 1.99, "DD-r²SCAN": 2.15, "HISS": 2.36, "r²SCAN": 1.35}, {"member": "B_Ga–Ga_i", "note": "+2 is never the stable charge if another defect of the same atoms counts at +3 and +1. Its own record has further notes. In B_Ga–Ga_i(+3), B has left its site. In B_Ga–Ga_i(+2), B has left its site.", "HSE06": 2.63, "DD-r²SCAN": 2.82, "HISS": 3.16, "r²SCAN": 1.98}, {"member": "Sc_Ga–Ga_i", "note": "+2 is never the stable charge if another defect of the same atoms counts at +3 and +1. Its own record has further notes. In Sc_Ga–Ga_i(+3), Sc has left its site. In Sc_Ga–Ga_i(+2), Sc has left its site.", "HSE06": 2.65, "DD-r²SCAN": 2.82, "HISS": 3.02, "r²SCAN": 2.02}, {"member": "Fe_Ga–Ga_i", "note": "Its own record has further notes. In Fe_Ga–Ga_i(+3), Fe has left its site. In Fe_Ga–Ga_i(+2), Fe has left its site. It's outside the gap in r²SCAN.", "r²SCAN": -0.1}, {"member": "In_Ga–Ga_i", "note": "+2 is never the stable charge.", "HSE06": 2.05, "DD-r²SCAN": 2.2, "HISS": 2.38, "r²SCAN": 1.42}]}, {"quantity": "the mean of the two charges' relaxation energies, in eV", "methods_and_checks": ["DFT, in supercells of 120 to 224 sites, with the screened hybrid HSE06, r²SCAN with 1/ε∞ of exact exchange (DD-r²SCAN), the middle-range hybrid HISS and plain r²SCAN. Each has its own band edges and its own curves, along the line between the two charges' minima. A small v is a vacancy. These missed their lab check: 20 in HSE06, mostly in GaN, were too large by 0.17 eV on average (53% of their mean), as an offset and not a factor, though changes within a host were good to 28%."], "members": [{"member": "Ga_i", "note": "HSE06's, DD-r²SCAN's and r²SCAN's rest on an extended curve.", "DD-r²SCAN": 0.86, "HISS": 0.9, "r²SCAN": 0.72}, {"member": "B_Ga–Ga_i", "note": "+2 is never the stable charge if another defect of the same atoms counts at +3 and +1. Its own record has further notes. In B_Ga–Ga_i(+3), B has left its site. In B_Ga–Ga_i(+2), B has left its site. HSE06's, DD-r²SCAN's, HISS's and r²SCAN's rest on an extended curve.", "HSE06": 1.07, "DD-r²SCAN": 1.21, "HISS": 1.32}, {"member": "Sc_Ga–Ga_i", "note": "+2 is never the stable charge if another defect of the same atoms counts at +3 and +1. Its own record has further notes. In Sc_Ga–Ga_i(+3), Sc has left its site. In Sc_Ga–Ga_i(+2), Sc has left its site. HSE06's, DD-r²SCAN's and r²SCAN's rest on an extended curve.", "DD-r²SCAN": 0.9, "HISS": 0.9, "r²SCAN": 0.79}, {"member": "Fe_Ga–Ga_i", "note": "Its own record has further notes. In Fe_Ga–Ga_i(+3), Fe has left its site. In Fe_Ga–Ga_i(+2), Fe has left its site.", "DD-r²SCAN": 0.55, "HISS": 0.56}, {"member": "In_Ga–Ga_i", "note": "+2 is never the stable charge. HSE06's, DD-r²SCAN's and r²SCAN's rest on an extended curve.", "HSE06": 0.94, "HISS": 1.09, "r²SCAN": 0.82}]}, {"quantity": "the classical barrier to capturing an electron, in eV, where the level is in the gap and the curves give one under 2.5", "methods_and_checks": ["DFT, in supercells of 120 to 224 sites, with the screened hybrid HSE06, r²SCAN with 1/ε∞ of exact exchange (DD-r²SCAN), the middle-range hybrid HISS and plain r²SCAN. Each has its own band edges and its own curves, along the line between the two charges' minima. A small v is a vacancy. These missed their lab check: half of 16 in HSE06 were 0.12 to 2.3 eV where the measured activation energy is under 0.09, so a high one doesn't show that the real capture is slow."], "members": [{"member": "Ga_i", "note": "HSE06's, DD-r²SCAN's, HISS's and r²SCAN's rest on an extended curve.", "HSE06": 0.05, "r²SCAN": 0.03}, {"member": "B_Ga–Ga_i", "note": "+2 is never the stable charge if another defect of the same atoms counts at +3 and +1. Its own record has further notes. In B_Ga–Ga_i(+3), B has left its site. In B_Ga–Ga_i(+2), B has left its site. HSE06's, DD-r²SCAN's, HISS's and r²SCAN's rest on an extended curve.", "HSE06": 0.03, "DD-r²SCAN": 0.01, "HISS": 0.02, "r²SCAN": 0.05}, {"member": "Sc_Ga–Ga_i", "note": "+2 is never the stable charge if another defect of the same atoms counts at +3 and +1. Its own record has further notes. In Sc_Ga–Ga_i(+3), Sc has left its site. In Sc_Ga–Ga_i(+2), Sc has left its site. HSE06's, DD-r²SCAN's, HISS's and r²SCAN's rest on an extended curve.", "HSE06": 0.02, "DD-r²SCAN": 0.0, "HISS": 0.01, "r²SCAN": 0.05}, {"member": "Fe_Ga–Ga_i", "note": "Its own record has further notes. In Fe_Ga–Ga_i(+3), Fe has left its site. In Fe_Ga–Ga_i(+2), Fe has left its site. HSE06's is over 2.5."}, {"member": "In_Ga–Ga_i", "note": "+2 is never the stable charge. HSE06's, DD-r²SCAN's and r²SCAN's rest on an extended curve.", "HSE06": 0.07, "r²SCAN": 0.04}]}, {"quantity": "the classical barrier to capturing a hole, in eV, where the level is in the gap and the curves give one under 2.5", "methods_and_checks": ["DFT, in supercells of 120 to 224 sites, with the screened hybrid HSE06, r²SCAN with 1/ε∞ of exact exchange (DD-r²SCAN), the middle-range hybrid HISS and plain r²SCAN. Each has its own band edges and its own curves, along the line between the two charges' minima. A small v is a vacancy. These missed their lab check: half of 16 in HSE06 were 0.12 to 2.3 eV where the measured activation energy is under 0.09, so a high one doesn't show that the real capture is slow."], "members": [{"member": "Ga_i"}, {"member": "B_Ga–Ga_i", "note": "+2 is never the stable charge if another defect of the same atoms counts at +3 and +1. Its own record has further notes. In B_Ga–Ga_i(+3), B has left its site. In B_Ga–Ga_i(+2), B has left its site."}, {"member": "Sc_Ga–Ga_i", "note": "+2 is never the stable charge if another defect of the same atoms counts at +3 and +1. Its own record has further notes. In Sc_Ga–Ga_i(+3), Sc has left its site. In Sc_Ga–Ga_i(+2), Sc has left its site."}, {"member": "Fe_Ga–Ga_i", "note": "Its own record has further notes. In Fe_Ga–Ga_i(+3), Fe has left its site. In Fe_Ga–Ga_i(+2), Fe has left its site.", "HSE06": 0.06, "DD-r²SCAN": 0.01, "HISS": 0.07}, {"member": "In_Ga–Ga_i", "note": "+2 is never the stable charge.", "r²SCAN": 0.09}]}]}